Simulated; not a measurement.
{"formula": "Ba2FeCl6", "space_group": "P2_1/c", "property": "magnetic ground state among collinear orders", "method": {"name": "r²SCAN+U+rVV10 (U = 2.5 eV on Fe)", "program": "dft", "known_error": "On oxides and halides with a U in our tests, it told rightly whether a magnet has a net moment or is an antiferromagnet in 158 of 184, missed measured ordered moments by 0.3 μB on average, and gave an order to 10 of 11 that really have none. Its competing phases and elements may have used any of our builds. Put on one zero, their energies agreed within 0.13 meV per atom in nine of ten, but about one magnetic run in fifty ended in another state."}, "notes": ["The moments are spins alone, and a site's is that within a sphere whose radius is about 0.4 of its atom's shortest bond.", "A label such as Cl1 counts that element's sites, in the structure's order.", "In our tests on five chlorides and bromides, the gap in r²SCAN with a U was up to 1.5 eV too narrow."], "caution": "Some of these results are doubtful; see the notes after them.", "structure": {"cell": {"a": 6.549, "b": 7.896, "c": 11.362, "beta": 123.54}, "sites": [["Ba", "4e", 0.2884, 0.1026, 0.7415], ["Fe", "2a", 0, 0, 0], ["Cl", "4e", 0.1641, 0.0176, 0.2498], ["Cl", "4e", 0.2078, 0.7094, 0.0471], ["Cl", "4e", 0.3626, 0.1649, 0.0422]], "relaxed_in": "r²SCAN+U+rVV10 (U = 2.5 eV on Fe)", "starting_structure": "a calculated one from the Alexandria database"}, "values": {"magnetic_order": "antiferromagnetic", "kind_of_order_is_decided_in_this_method": true, "net_moment_μB_per_formula_unit": 0.0, "site_moments_μB": {"Fe": [3.59, -3.59], "Cl1": [0.04, -0.04]}, "list_of_orders": [{"order": "the ground state's order (spins opposed in none of the Fe–Fe pairs at 6.55 Å and all at 6.92 Å)", "energy_meV_per_magnetic_atom": -0.6}, {"order": "spins opposed in all of the Fe–Fe pairs at 6.55 Å and none at 6.92 Å", "energy_meV_per_magnetic_atom": -0.3}, {"order": "spins opposed in all of the Fe–Fe pairs at 6.55 Å and all at 6.92 Å", "energy_meV_per_magnetic_atom": -0.3}, {"order": "spins opposed in all of the Fe–Fe pairs at 6.55 Å and half at 6.92 Å", "energy_meV_per_magnetic_atom": -0.3}, {"order": "parallel spins", "energy_meV_per_magnetic_atom": 0}]}, "ground_state": {"method": "r²SCAN+U+rVV10", "program": "dft", "energy_above_hull_meV_per_atom": 0}, "notes_on_the_results": {"notes": ["By their coarse meshes of k-points, the list's energies can be several meV off.", "The lowest orders that were compared lie within 1 meV per magnetic atom of each other, so in this method the crystal would order only below about 10 K, if at all, unless other pairs of spins couple more strongly.", "Spins are parallel out to 6.55 Å, and opposed in all of the Fe–Fe pairs at 6.92 Å and in all at 7.05 Å. The spins form alternating (001) layers, 4.7 Å apart. With its spins parallel, the net moment is 4.00 μB per formula unit, which counts the spin outside the spheres too.", "This is the lowest state found from seven collinear starts. The list's distances and energies, per Fe, are from rougher runs with fewer k-points, on the structure relaxed from parallel spins. With the full k-points, and relaxed only where that promised a gain, this state lies 0.6 meV per Fe below parallel spins. Relaxing this order promised next to no gain, so its structure is the one to which the parallel start relaxed. The list leaves out further states, from −0.3 up.", "The electrons with a U may settle in several states, and this is the lowest that a search found in this cell."]}}